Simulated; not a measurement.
{"material": "amorphous Hf₀.₆Nb₀.₄O₂.₂ on SiGe₃", "family": "amorphous insulators on silicon, germanium and other cubic channels", "design": {"channel": "SiGe3", "host": "Hf", "guest": "Nb", "share": 0.4, "nitrogen": 0}, "what": "one periodic stack of amorphous Hf₀.₆Nb₀.₄O₂.₂ and SiGe₃(001), with two interfaces", "formula": "Hf21Nb14Ge64O93Si24", "method": "A stack is periodic, with two abrupt interfaces on SiGe₃(001), and has no native oxide, interlayer, hydrogen or fixed charge. The insulator has just enough extra anions to take the electrons of the faces' cut bonds. The channel is an unstrained, ordered cell of eight atoms, and not a random alloy. The insulator was melted and quenched between the faces by the learned potential PET-MAD, with every mass set to 25 u, under restraints that keep the channel whole, its back bonds free of anions, the anions apart and the film unpolarised. Then r²SCAN relaxed it for up to about eight steps at one k-point, with the channel's inner planes held, and lined up the two sides by the potentials at their atoms. The insulator's edges are medians over 6 cells of the glass alone, which PET-MAD quenched and r²SCAN relaxed. They are from PBE0 with 1/ε∞ of exact exchange, in one snapshot of PET-MAD's zero-point and 300 K vibrations. The channel's edges are HSE06's at r²SCAN's lattice, with the valence edge raised as spin–orbit coupling raises r²SCAN's. The code is our DFT code, but for the channel's lattice and spin–orbit shift and the glass's ε∞, which are VASP's.", "check_against_measurements": {"summary": "This method failed its check, against internal photoemission from one group on 12 channels and photoemission from seven groups on silicon. Between channels, a change in the insulator's conduction edge over the channel's valence edge was 0.68 eV off (root mean square), where 0.5 was allowed and predicting no change gives 0.70. A change of insulator was 0.69 eV off for electrons, against 0.64, and 0.87 for holes, against 0.92. Without silica, both were about twice as far off as predicting no change. Against internal photoemission, the conduction edges of insulators other than silica lay 0.5 eV too low on silicon, on average, and 0.5 eV too high on germanium. Barriers for holes were 0.7 eV too high on average, and Al₂O₃'s and HfO₂'s on silicon 0.9 to 2.3 eV too high. Nine of the alloy channels weren't compared, SiGe among them. The channel's gap, which the barrier for electrons subtracts, is unchecked, as are the density, the permittivity and the bonds.", "properties": {}}, "caveats": ["The potential feels no long-range field, and it sets where the ions near the interface end up, and so the interface's dipole. Melting eight pairs again in r²SCAN moved their mean barriers by up to 0.7 eV, and the standard errors leave that out.", "A stack has a gap if r²SCAN gives it over 0.3 eV at its one k-point. The others are averaged in, and the mean is unsound if they are the majority.", "By our own rule, a cell is partly crystallised if its cations' strongest Bragg peak is over half a perfect crystal's. Glassy ones have 0.15 to 0.4 of it, and some lie between.", "The hybrid's gaps of these glasses can miss those of real films by about 2 eV either way. Silica's is 9.9 eV against a measured 8.9 (Afanas'ev and Stesmans, 2000)."], "this_stack": {"electron_barrier_ev": 1.282, "hole_barrier_ev": 3.415, "r2scan_gap_at_one_k_point_ev": 1.039}, "mean_of_all_stacks": {"electron_barrier_ev": 1.458, "hole_barrier_ev": 3.238, "percent_with_a_gap": 100.0}, "partly_crystallised": false, "strongest_bragg_peak_of_the_cations": 0.243, "mean_atom_of_the_channel_faces": {"bonds_to_insulator_anions": 2.125, "bonds_to_insulator_cations": 0.0, "bonds_along_the_face": 0.0, "share_with_under_four_bonds": 0.0}, "largest_force_left_ev_angstrom": 0.171, "quench_ps": 13.8, "structure_from_learned_potential": {"lattice_angstrom": [[11.229, 0.0, 0.0], [0.0, 11.229, 0.0], [0.0, 0.0, 30.911]], "sites_fractional": [["Ge", 0.9928, 0.0026, 0.4545], ["Ge", 0.216, 0.2516, 0.4599], ["Ge", 0.018, 0.5182, 0.4733], ["Ge", 0.2392, 0.7166, 0.452], ["Ge", 0.5257, 0.0233, 0.4481], ["Ge", 0.7326, 0.2279, 0.4457], ["Ge", 0.5088, 0.5108, 0.4482], ["Ge", 0.7571, 0.7788, 0.4548], ["Ge", 0.362, 0.1329, 0.4133], ["Ge", 0.3695, 0.6153, 0.402], ["Ge", 0.8751, 0.1184, 0.4025], ["Ge", 0.8754, 0.6179, 0.4173], ["Si", 0.1177, 0.391, 0.4109], ["Si", 0.1302, 0.875, 0.4131], ["Si", 0.6317, 0.3813, 0.4055], ["Si", 0.628, 0.8801, 0.403], ["Si", 0.2495, 0.9987, 0.3664], ["Si", 0.2427, 0.4921, 0.3618], ["Si", 0.7498, 0.9979, 0.36], ["Si", 0.7564, 0.5033, 0.3645], ["Ge", 0.0048, 0.2564, 0.3646], ["Ge", 0.9994, 0.7495, 0.3681], ["Ge", 0.4967, 0.2528, 0.3653], ["Ge", 0.4993, 0.7506, 0.3627], ["Ge", 0.1264, 0.1236, 0.3179], ["Ge", 0.3736, 0.3764, 0.3179], ["Ge", 0.1264, 0.6236, 0.3179], ["Ge", 0.3736, 0.8764, 0.3179], ["Ge", 0.6264, 0.1236, 0.3179], ["Ge", 0.8736, 0.3764, 0.3179], ["Ge", 0.6264, 0.6236, 0.3179], ["Ge", 0.8736, 0.8764, 0.3179], ["Ge", 0.0014, 0.9986, 0.2714], ["Ge", 0.2486, 0.2514, 0.2714], ["Ge", 0.0014, 0.4986, 0.2714], ["Ge", 0.2486, 0.7514, 0.2714], ["Ge", 0.5014, 0.9986, 0.2714], ["Ge", 0.7486, 0.2514, 0.2714], ["Ge", 0.5014, 0.4986, 0.2714], ["Ge", 0.7486, 0.7514, 0.2714], ["Ge", 0.3736, 0.1236, 0.226], ["Ge", 0.3736, 0.6236, 0.226], ["Ge", 0.8736, 0.1236, 0.226], ["Ge", 0.8736, 0.6236, 0.226], ["Si", 0.1264, 0.3764, 0.226], ["Si", 0.1264, 0.8764, 0.226], ["Si", 0.6264, 0.3764, 0.226], ["Si", 0.6264, 0.8764, 0.226], ["Si", 0.2486, 0.9986, 0.1816], ["Si", 0.2486, 0.4986, 0.1816], ["Si", 0.7486, 0.9986, 0.1816], ["Si", 0.7486, 0.4986, 0.1816], ["Ge", 0.0014, 0.2514, 0.1816], ["Ge", 0.0014, 0.7514, 0.1816], ["Ge", 0.5014, 0.2514, 0.1816], ["Ge", 0.5014, 0.7514, 0.1816], ["Ge", 0.1264, 0.1236, 0.1362], ["Ge", 0.3736, 0.3764, 0.1362], ["Ge", 0.1264, 0.6236, 0.1362], ["Ge", 0.3736, 0.8764, 0.1362], ["Ge", 0.6264, 0.1236, 0.1362], ["Ge", 0.8736, 0.3764, 0.1362], ["Ge", 0.6264, 0.6236, 0.1362], ["Ge", 0.8736, 0.8764, 0.1362], ["Ge", 0.0017, 0.9966, 0.0888], ["Ge", 0.2433, 0.255, 0.0882], ["Ge", 0.0015, 0.4934, 0.0885], ["Ge", 0.2534, 0.7524, 0.0879], ["Ge", 0.4953, 0.9998, 0.0884], ["Ge", 0.7491, 0.2541, 0.0886], ["Ge", 0.4955, 0.5029, 0.0887], ["Ge", 0.7485, 0.7556, 0.0919], ["Ge", 0.3575, 0.1209, 0.0438], ["Ge", 0.3722, 0.624, 0.0388], ["Ge", 0.873, 0.1207, 0.0436], ["Ge", 0.8694, 0.6253, 0.0496], ["Si", 0.1209, 0.3717, 0.0382], ["Si", 0.1333, 0.88, 0.0434], ["Si", 0.6219, 0.3829, 0.045], ["Si", 0.6317, 0.8787, 0.0458], ["Si", 0.2295, 0.0157, 0.9938], ["Si", 0.2176, 0.5227, 0.9958], ["Si", 0.7177, 0.0314, 0.0022], ["Si", 0.7339, 0.5226, 0.0051], ["Ge", 0.0108, 0.2152, 0.9922], ["Ge", 0.0133, 0.7333, 0.0069], ["Ge", 0.5004, 0.2404, 0.0044], ["Ge", 0.5378, 0.735, 0.9985], ["O", 0.7605, 0.2448, 0.7604], ["O", 0.7981, 0.4315, 0.7962], ["O", 0.7131, 0.2654, 0.9208], ["Nb", 0.8533, 0.4051, 0.916], ["O", 0.8822, 0.2508, 0.6669], ["O", 0.6468, 0.9104, 0.8239], ["O", 0.2779, 0.8303, 0.8491], ["O", 0.0826, 0.1663, 0.4701], ["O", 0.2259, 0.7586, 0.7308], ["O", 0.3147, 0.1444, 0.7518], ["O", 0.9369, 0.235, 0.9409], ["O", 0.1233, 0.1049, 0.9773], ["Hf", 0.3457, 0.8282, 0.9105], ["O", 0.3429, 0.7508, 0.494], ["O", 0.471, 0.9319, 0.8786], ["O", 0.6928, 0.8127, 0.5078], ["O", 0.9645, 0.0346, 0.5108], ["O", 0.4265, 0.1554, 0.8474], ["Hf", 0.3948, 0.3688, 0.5417], ["O", 0.136, 0.1656, 0.8153], ["O", 0.3116, 0.9409, 0.6831], ["Hf", 0.4702, 0.6173, 0.6056], ["O", 0.6892, 0.9306, 0.5832], ["O", 0.1291, 0.3232, 0.658], ["O", 0.5156, 0.8193, 0.9493], ["O", 0.8523, 0.4895, 0.7046], ["O", 0.9687, 0.5074, 0.8944], ["Nb", 0.8989, 0.3043, 0.8006], ["Nb", 0.61, 0.3239, 0.782], ["Nb", 0.5176, 0.0143, 0.819], ["O", 0.8934, 0.5326, 0.6163], ["O", 0.5409, 0.0303, 0.7073], ["O", 0.6402, 0.0921, 0.8774], ["O", 0.5354, 0.4879, 0.6477], ["Nb", 0.5036, 0.7756, 0.5097], ["Hf", 0.0089, 0.8351, 0.9061], ["O", 0.0552, 0.9912, 0.8752], ["Hf", 0.679, 0.1457, 0.711], ["O", 0.6695, 0.652, 0.6102], ["O", 0.5139, 0.2716, 0.5709], ["Hf", 0.8558, 0.8778, 0.7269], ["O", 0.1471, 0.9455, 0.7831], ["O", 0.4366, 0.3369, 0.781], ["Nb", 0.384, 0.0788, 0.7021], ["O", 0.5066, 0.7959, 0.6497], ["Hf", 0.7389, 0.5195, 0.6503], ["O", 0.1508, 0.6069, 0.4771], ["O", 0.8264, 0.9379, 0.8802], ["Nb", 0.0401, 0.5765, 0.8389], ["O", 0.8352, 0.1103, 0.5636], ["Hf", 0.0719, 0.6596, 0.736], ["O", 0.941, 0.6166, 0.7798], ["O", 0.9175, 0.9101, 0.7917], ["O", 0.2775, 0.4775, 0.9499], ["Hf", 0.7592, 0.5828, 0.759], ["O", 0.437, 0.6629, 0.7272], ["Nb", 0.8214, 0.9368, 0.5378], ["O", 0.0374, 0.3898, 0.5102], ["Hf", 0.9859, 0.3685, 0.696], ["O", 0.8201, 0.2767, 0.4896], ["O", 0.1694, 0.7902, 0.9199], ["Nb", 0.0321, 0.0364, 0.8193], ["O", 0.1897, 0.5738, 0.8684], ["O", 0.6597, 0.5953, 0.7029], ["O", 0.4886, 0.9378, 0.4946], ["Hf", 0.5493, 0.258, 0.8938], ["O", 0.3183, 0.6392, 0.6408], ["O", 0.7623, 0.8359, 0.6693], ["Nb", 0.3252, 0.4954, 0.8913], ["Hf", 0.7997, 0.2242, 0.6129], ["O", 0.8692, 0.8871, 0.4709], ["Hf", 0.9565, 0.2195, 0.5207], ["O", 0.4947, 0.4434, 0.8858], ["O", 0.9898, 0.7848, 0.7058], ["O", 0.6861, 0.7534, 0.8903], ["O", 0.5765, 0.1307, 0.7806], ["O", 0.7002, 0.639, 0.8223], ["Hf", 0.356, 0.764, 0.6856], ["O", 0.3969, 0.1875, 0.658], ["O", 0.4349, 0.542, 0.5521], ["Nb", 0.2548, 0.8284, 0.7914], ["O", 0.3353, 0.4401, 0.6964], ["Hf", 0.4978, 0.502, 0.7156], ["O", 0.2872, 0.3627, 0.8578], ["O", 0.5656, 0.6429, 0.4754], ["O", 0.7023, 0.3724, 0.6155], ["O", 0.4638, 0.2587, 0.9495], ["O", 0.6364, 0.12, 0.4703], ["O", 0.2634, 0.2763, 0.5135], ["Hf", 0.3094, 0.2381, 0.8091], ["O", 0.306, 0.9557, 0.956], ["O", 0.9392, 0.7997, 0.9624], ["O", 0.9382, 0.3155, 0.5778], ["O", 0.408, 0.9219, 0.7858], ["O", 0.8304, 0.4479, 0.9762], ["Hf", 0.5222, 0.3002, 0.6335], ["O", 0.6532, 0.1635, 0.645], ["Hf", 0.8167, 0.1331, 0.8928], ["O", 0.9513, 0.5863, 0.5242], ["O", 0.0301, 0.4248, 0.8177], ["O", 0.9096, 0.8426, 0.5662], ["O", 0.5008, 0.7694, 0.5686], ["O", 0.7565, 0.7674, 0.7614], ["Nb", 0.9907, 0.4852, 0.5706], ["O", 0.1375, 0.5085, 0.5951], ["O", 0.7264, 0.4992, 0.9001], ["O", 0.8159, 0.0415, 0.7134], ["Nb", 0.6592, 0.8175, 0.6254], ["O", 0.6343, 0.313, 0.8391], ["O", 0.1002, 0.5243, 0.6956], ["Nb", 0.2308, 0.4492, 0.6498], ["O", 0.8884, 0.1292, 0.8236], ["O", 0.4195, 0.6538, 0.8905], ["Hf", 0.6383, 0.9155, 0.9058], ["O", 0.5835, 0.3175, 0.7087], ["O", 0.3469, 0.3897, 0.6104], ["Hf", 0.7935, 0.804, 0.8285], ["O", 0.9997, 0.2886, 0.7519], ["O", 0.7449, 0.0059, 0.9512], ["O", 0.4545, 0.3995, 0.4818], ["O", 0.642, 0.617, 0.9811], ["O", 0.9478, 0.7258, 0.8594], ["O", 0.1471, 0.6821, 0.7987], ["O", 0.6103, 0.1251, 0.0024], ["Hf", 0.6051, 0.6001, 0.8747], ["O", 0.5951, 0.494, 0.7714], ["O", 0.1124, 0.6177, 0.9864], ["O", 0.8775, 0.2979, 0.8661]]}, "structure_after_r2scan": {"lattice_angstrom": [[11.229, 0.0, 0.0], [0.0, 11.229, 0.0], [0.0, 0.0, 30.911]], "sites_fractional": [["Ge", 0.9927, 0.0057, 0.4531], ["Ge", 0.2176, 0.2505, 0.4577], ["Ge", 0.0206, 0.5219, 0.4713], ["Ge", 0.2393, 0.7202, 0.4514], ["Ge", 0.5276, 0.0263, 0.4476], ["Ge", 0.7326, 0.2312, 0.4452], ["Ge", 0.5091, 0.5133, 0.4479], ["Ge", 0.7561, 0.7832, 0.4532], ["Ge", 0.3634, 0.1325, 0.4131], ["Ge", 0.3683, 0.6167, 0.4022], ["Ge", 0.8745, 0.1215, 0.4022], ["Ge", 0.8734, 0.6206, 0.4188], ["Si", 0.1188, 0.3931, 0.4113], ["Si", 0.1302, 0.8778, 0.4133], ["Si", 0.6318, 0.3845, 0.4057], ["Si", 0.6272, 0.883, 0.4026], ["Si", 0.2507, 0.9994, 0.3657], ["Si", 0.243, 0.4929, 0.3613], ["Si", 0.7507, 0.9992, 0.3594], ["Si", 0.7575, 0.5043, 0.3643], ["Ge", 0.0064, 0.258, 0.3639], ["Ge", 0.9998, 0.7502, 0.3683], ["Ge", 0.4977, 0.2539, 0.3652], ["Ge", 0.4999, 0.7512, 0.3623], ["Ge", 0.1264, 0.1236, 0.3179], ["Ge", 0.3736, 0.3764, 0.3179], ["Ge", 0.1264, 0.6236, 0.3179], ["Ge", 0.3736, 0.8764, 0.3179], ["Ge", 0.6264, 0.1236, 0.3179], ["Ge", 0.8736, 0.3764, 0.3179], ["Ge", 0.6264, 0.6236, 0.3179], ["Ge", 0.8736, 0.8764, 0.3179], ["Ge", 0.0014, 0.9986, 0.2714], ["Ge", 0.2486, 0.2514, 0.2714], ["Ge", 0.0014, 0.4986, 0.2714], ["Ge", 0.2486, 0.7514, 0.2714], ["Ge", 0.5014, 0.9986, 0.2714], ["Ge", 0.7486, 0.2514, 0.2714], ["Ge", 0.5014, 0.4986, 0.2714], ["Ge", 0.7486, 0.7514, 0.2714], ["Ge", 0.3736, 0.1236, 0.226], ["Ge", 0.3736, 0.6236, 0.226], ["Ge", 0.8736, 0.1236, 0.226], ["Ge", 0.8736, 0.6236, 0.226], ["Si", 0.1264, 0.3764, 0.226], ["Si", 0.1264, 0.8764, 0.226], ["Si", 0.6264, 0.3764, 0.226], ["Si", 0.6264, 0.8764, 0.226], ["Si", 0.2486, 0.9986, 0.1816], ["Si", 0.2486, 0.4986, 0.1816], ["Si", 0.7486, 0.9986, 0.1816], ["Si", 0.7486, 0.4986, 0.1816], ["Ge", 0.0014, 0.2514, 0.1816], ["Ge", 0.0014, 0.7514, 0.1816], ["Ge", 0.5014, 0.2514, 0.1816], ["Ge", 0.5014, 0.7514, 0.1816], ["Ge", 0.1264, 0.1236, 0.1362], ["Ge", 0.3736, 0.3764, 0.1362], ["Ge", 0.1264, 0.6236, 0.1362], ["Ge", 0.3736, 0.8764, 0.1362], ["Ge", 0.6264, 0.1236, 0.1362], ["Ge", 0.8736, 0.3764, 0.1362], ["Ge", 0.6264, 0.6236, 0.1362], ["Ge", 0.8736, 0.8764, 0.1362], ["Ge", 0.0011, 0.9962, 0.0898], ["Ge", 0.246, 0.2522, 0.0883], ["Ge", 0.0021, 0.4921, 0.0892], ["Ge", 0.2549, 0.7499, 0.0887], ["Ge", 0.4979, 0.9977, 0.0885], ["Ge", 0.751, 0.2512, 0.0887], ["Ge", 0.4972, 0.5007, 0.089], ["Ge", 0.7512, 0.7532, 0.0921], ["Ge", 0.3608, 0.1174, 0.0429], ["Ge", 0.3736, 0.6221, 0.0388], ["Ge", 0.8742, 0.1173, 0.043], ["Ge", 0.8712, 0.6225, 0.0488], ["Si", 0.1211, 0.3697, 0.0392], ["Si", 0.1315, 0.8774, 0.0455], ["Si", 0.6236, 0.3791, 0.0452], ["Si", 0.6341, 0.8752, 0.0455], ["Si", 0.2286, 0.0066, 0.9959], ["Si", 0.2172, 0.521, 0.9979], ["Si", 0.7204, 0.0259, 0.0014], ["Si", 0.735, 0.5176, 0.0052], ["Ge", 0.0158, 0.2116, 0.9937], ["Ge", 0.0167, 0.7323, 0.0072], ["Ge", 0.5058, 0.2365, 0.0039], ["Ge", 0.54, 0.7304, 0.9995], ["O", 0.7511, 0.2535, 0.7587], ["O", 0.8129, 0.4345, 0.8003], ["O", 0.7183, 0.255, 0.9181], ["Nb", 0.856, 0.3934, 0.9163], ["O", 0.859, 0.2479, 0.6671], ["O", 0.6365, 0.8946, 0.8278], ["O", 0.3108, 0.7796, 0.8461], ["O", 0.0811, 0.1697, 0.4685], ["O", 0.2149, 0.7608, 0.7301], ["O", 0.3188, 0.1368, 0.7547], ["O", 0.9394, 0.2342, 0.9431], ["O", 0.1264, 0.0998, 0.9784], ["Hf", 0.346, 0.8144, 0.911], ["O", 0.3451, 0.7544, 0.4931], ["O", 0.4623, 0.9265, 0.8814], ["O", 0.6943, 0.8141, 0.5069], ["O", 0.9654, 0.0369, 0.5098], ["O", 0.4144, 0.1438, 0.8494], ["Hf", 0.3917, 0.3682, 0.5411], ["O", 0.1161, 0.1594, 0.8115], ["O", 0.3316, 0.939, 0.6887], ["Hf", 0.465, 0.6213, 0.6059], ["O", 0.687, 0.933, 0.5817], ["O", 0.119, 0.3209, 0.6562], ["O", 0.5178, 0.8145, 0.9503], ["O", 0.8463, 0.4882, 0.7042], ["O", 0.9677, 0.4985, 0.8937], ["Nb", 0.8972, 0.3009, 0.801], ["Nb", 0.5886, 0.3035, 0.7811], ["Nb", 0.5094, 0.0025, 0.8217], ["O", 0.892, 0.5277, 0.6167], ["O", 0.5648, 0.0444, 0.7078], ["O", 0.6375, 0.0822, 0.8774], ["O", 0.5292, 0.4891, 0.647], ["Nb", 0.5052, 0.7792, 0.5087], ["Hf", 0.9966, 0.8389, 0.904], ["O", 0.0196, 0.0144, 0.8793], ["Hf", 0.7071, 0.1593, 0.7033], ["O", 0.668, 0.656, 0.61], ["O", 0.5113, 0.2718, 0.5703], ["Hf", 0.8442, 0.8719, 0.7265], ["O", 0.1469, 0.9232, 0.8005], ["O", 0.4203, 0.3311, 0.7843], ["Nb", 0.4027, 0.0782, 0.706], ["O", 0.4997, 0.7916, 0.6493], ["Hf", 0.7346, 0.5231, 0.6487], ["O", 0.1508, 0.6129, 0.4778], ["O", 0.8181, 0.9222, 0.8791], ["Nb", 0.0415, 0.5682, 0.8391], ["O", 0.8308, 0.1141, 0.5607], ["Hf", 0.0654, 0.655, 0.7361], ["O", 0.9368, 0.6154, 0.781], ["O", 0.911, 0.9023, 0.7918], ["O", 0.2739, 0.4646, 0.9531], ["Hf", 0.7548, 0.5739, 0.7594], ["O", 0.4299, 0.6584, 0.7302], ["Nb", 0.8211, 0.9403, 0.5356], ["O", 0.0353, 0.3946, 0.5098], ["Hf", 0.9777, 0.3674, 0.6938], ["O", 0.8206, 0.2801, 0.4893], ["O", 0.1637, 0.8079, 0.9087], ["Nb", 0.0142, 0.0304, 0.8196], ["O", 0.1914, 0.5652, 0.8702], ["O", 0.6542, 0.5927, 0.703], ["O", 0.4918, 0.9416, 0.4947], ["Hf", 0.5518, 0.2488, 0.8922], ["O", 0.3146, 0.636, 0.6422], ["O", 0.7505, 0.8427, 0.6687], ["Nb", 0.3207, 0.4814, 0.8944], ["Hf", 0.7924, 0.2318, 0.6074], ["O", 0.8691, 0.8905, 0.4701], ["Hf", 0.9585, 0.2223, 0.519], ["O", 0.4896, 0.4314, 0.8832], ["O", 0.9766, 0.7772, 0.7065], ["O", 0.6833, 0.7402, 0.8915], ["O", 0.5653, 0.1212, 0.7855], ["O", 0.6887, 0.6271, 0.8226], ["Hf", 0.3532, 0.7595, 0.6876], ["O", 0.3965, 0.1796, 0.6595], ["O", 0.4206, 0.5419, 0.5546], ["Nb", 0.2589, 0.8094, 0.7927], ["O", 0.3319, 0.4367, 0.6958], ["Hf", 0.4963, 0.4993, 0.7147], ["O", 0.2787, 0.3479, 0.862], ["O", 0.5667, 0.6459, 0.4749], ["O", 0.6958, 0.379, 0.6136], ["O", 0.4714, 0.2565, 0.9486], ["O", 0.6377, 0.1228, 0.4702], ["O", 0.2635, 0.2762, 0.5115], ["Hf", 0.2958, 0.2266, 0.8117], ["O", 0.3022, 0.9339, 0.9603], ["O", 0.9456, 0.7976, 0.9618], ["O", 0.9385, 0.3168, 0.5769], ["O", 0.4043, 0.9161, 0.7853], ["O", 0.8301, 0.4438, 0.9756], ["Hf", 0.5142, 0.2975, 0.6331], ["O", 0.6504, 0.1646, 0.6392], ["Hf", 0.8199, 0.1209, 0.8912], ["O", 0.9539, 0.591, 0.5248], ["O", 0.0396, 0.4184, 0.8172], ["O", 0.9086, 0.8491, 0.5654], ["O", 0.5033, 0.7699, 0.5681], ["O", 0.7489, 0.7582, 0.762], ["Nb", 0.9912, 0.4883, 0.5695], ["O", 0.1371, 0.5108, 0.5955], ["O", 0.7253, 0.4845, 0.8994], ["O", 0.8276, 0.0419, 0.717], ["Nb", 0.6511, 0.8222, 0.6233], ["O", 0.6363, 0.3065, 0.8367], ["O", 0.0941, 0.5189, 0.6963], ["Nb", 0.2261, 0.4447, 0.6493], ["O", 0.8676, 0.1214, 0.8206], ["O", 0.4188, 0.6376, 0.9001], ["Hf", 0.6359, 0.9045, 0.9058], ["O", 0.5719, 0.3107, 0.7065], ["O", 0.3389, 0.3782, 0.6107], ["Hf", 0.7863, 0.7885, 0.8289], ["O", 0.9909, 0.2912, 0.7495], ["O", 0.7484, 0.9972, 0.9503], ["O", 0.4623, 0.4039, 0.4841], ["O", 0.6423, 0.6111, 0.9811], ["O", 0.9438, 0.7177, 0.8596], ["O", 0.1496, 0.6635, 0.7974], ["O", 0.6147, 0.1211, 0.0], ["Hf", 0.6021, 0.5864, 0.8769], ["O", 0.5978, 0.4744, 0.7692], ["O", 0.121, 0.6231, 0.9852], ["O", 0.8909, 0.2849, 0.8665]]}, "definitions": "The barrier for holes is the channel's valence edge less the insulator's, and that for electrons is the insulator's conduction edge less the channel's. By our own rule, the glass's valence edge passes over one filled level for every 20 anions, which in oxides usually puts it 0.2 to 0.7 eV under the highest, and with nitrogen can put it further. Its conduction edge passes over up to as many empty levels that are spread over fewer than ten atoms.", "run_times": ["r²SCAN and HSE06 on the channel's crystal in our DFT code (8 atoms): 227 s on 16 vCPUs (AMD EPYC).", "melt, quench and vibrations of the glass with PET-MAD, 6 runs (96 atoms): 1,964 to 2,461 s each on 4 vCPUs (AMD EPYC).", "r²SCAN relaxation of the glass in our DFT code, 6 runs (96 atoms): 124 to 821 s each on 16 vCPUs (AMD EPYC).", "levels of the glass in our DFT code, once with HSE06 and twice with dielectric-dependent PBE0, 6 runs (96 atoms): 454 to 756 s each on 16 vCPUs (AMD EPYC, Intel Xeon).", "melt and quench of the insulator on the channel with PET-MAD, 10 runs (216 atoms): 1,114 to 1,412 s each on 16 vCPUs (AMD EPYC).", "r²SCAN relaxation of the stack in our DFT code, 10 runs (216 atoms): 258 to 770 s each on 16 vCPUs (AMD EPYC, Intel Xeon)."]}